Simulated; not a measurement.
{"formula": "Ta2Co2GaSb", "space_group": "I-42d", "property": "effective masses", "method": {"name": "r²SCAN without spin–orbit coupling or phonons, as the bare bands' conductivity masses, averaged over each edge's carriers at 300 K", "program": "The DFT code and BoltzTraP2 26.3.1", "known_error": "We have no test on the edges of a gap that may lie between d levels, whose masses depend strongly on the functional."}, "notes": ["A carrier's mass is the harmonic mean over directions.", "The distance to the next band is the least at one k-point, among the states within 0.1 eV of the edge.", "Spin–orbit coupling on its heavy atoms can change the masses markedly.", "Spin–orbit coupling splits a degenerate valence top, and can make the holes' density-of-states mass lighter.", "The remaining notes are on the crystal's structure and ground state.", "In an intermetallic compound, boride, carbide or silicide of a transition metal, the gap in r²SCAN can be too wide as well as too narrow."], "structure": {"cell": {"a": 5.809, "c": 11.577}, "sites": [["Ta", "8c", 0, 0, 0.2428], ["Co", "8d", 0.2501, 0.25, 0.125], ["Ga", "4a", 0, 0, 0], ["Sb", "4b", 0, 0, 0.5]], "relaxed_in": "r²SCAN", "starting_structure": "a calculated one from the Open Quantum Materials Database"}, "values": {"electron_mass_mₑ": 1.4, "electron_masses_by_direction_mₑ": {"in the ab plane": 1.4, "along c": 1.4}, "electron_density_of_states_mass_mₑ": 2.1, "effective_density_of_conduction_states_at_300_K_per_cm3": 7.7e+19, "conduction_bottom_at": "Γ", "distance_to_the_next_conduction_band_eV": 0.0, "hole_mass_mₑ": 1.0, "hole_masses_by_direction_mₑ": {"in the ab plane": 0.83, "along c": 1.7}, "hole_density_of_states_mass_mₑ": 1.8, "effective_density_of_valence_states_at_300_K_per_cm3": 6.1e+19, "valence_top_at": "Γ", "distance_to_the_next_valence_band_eV": 0.0}, "ground_state": {"method": "r²SCAN", "program": "dft", "energy_above_hull_meV_per_atom": 0, "magnetic_order": "none"}, "notes_on_the_results": {"notes": ["Two bands meet at the valence top."]}, "run_times": {"this_property": ["r²SCAN single point with band energies, 2 runs (12 atoms, 75 k-points): 18 s (bands at 27 k-points) and 24 s (bands at 30 k-points) on 4 vCPUs (AMD EPYC).", "r²SCAN single point with band energies, 4 runs (12 atoms, 75 k-points): from 24 s (bands at 178 k-points) to 33 s (bands at 320 k-points) on 16 vCPUs (AMD EPYC), summing to 1.9 min.", "BoltzTraP2, band interpolation and Boltzmann transport (12 atoms, 13 bands, 453 irreducible k-points): 15 s on 4 vCPUs (AMD EPYC).", "Together these used 34 vCPU-minutes."]}}